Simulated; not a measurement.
{"material": "amorphous Al₆₁Ti₃₉ oxide", "nominal_atomic_percent": {"Al": 22.63, "O": 62.89, "Ti": 14.47}, "how_its_cells_were_made": "The learned potential PET-MAD-S 1.6 cooled 6 melts of about 97 atoms (starting temperature 3000 to 3500 K) at 65 to 78 K/ps, with its pressure corrected to DFT's, to 45% of their starting temperature, and then to 300 K in a few ps. VASP, in r²SCAN+rVV10 without spin, then relaxed each glass's atoms and volume at 0 K. Springs kept the hot anions from pairing. So fast a quench leaves more disorder than a real glass has, and the composition may really crystallise or unmix.", "cell": "Number 1 of 6. One cell's values scatter about the glass's.", "atoms_in_the_cell": {"Al": 22, "O": 61, "Ti": 14}, "structure": {"method": "A learned potential's quench, last relaxed in r²SCAN+rVV10 by our DFT code.", "cubic_cell_side_angstrom": 10.285, "positions_angstrom": {"Al": [[2.38, 2.61, 6.03], [8.32, 5.97, 4.21], [6.73, 8.29, 4.19], [0.72, 6.13, 2.42], [4.37, 8.87, 6.47], [4.9, 9.65, 1.51], [10.08, 1.6, 1.32], [1.69, 3.48, 1.89], [2.75, 5.82, 0.17], [10.06, 6.53, 9.8], [7.29, 2.43, 9.86], [9.65, 9.67, 9.67], [2.93, 1.29, 2.95], [9.79, 1.2, 7.11], [2.81, 3.24, 9.13], [3.98, 8.53, 9.02], [8.77, 4.26, 2.0], [6.33, 9.86, 9.04], [0.48, 9.27, 2.4], [9.21, 9.3, 5.21], [6.45, 3.9, 4.53], [1.15, 8.63, 7.7]], "O": [[3.44, 3.1, 2.68], [4.84, 9.69, 10.08], [6.42, 2.15, 1.11], [6.89, 7.07, 2.88], [9.19, 8.45, 1.92], [9.22, 2.76, 7.69], [8.08, 4.1, 0.33], [3.42, 3.98, 5.34], [5.25, 4.88, 3.49], [3.47, 6.07, 1.99], [0.95, 1.45, 6.12], [1.4, 1.78, 2.16], [9.92, 5.17, 8.69], [4.96, 4.76, 7.15], [4.37, 0.93, 2.04], [6.38, 2.85, 6.16], [8.43, 6.6, 0.15], [1.39, 6.74, 7.12], [8.96, 1.73, 10.09], [6.54, 1.29, 8.61], [9.56, 5.55, 5.41], [1.26, 7.69, 2.92], [7.84, 4.22, 3.48], [6.51, 3.77, 8.89], [0.09, 0.02, 8.24], [4.55, 8.32, 2.63], [1.01, 6.07, 0.67], [6.86, 5.51, 5.38], [2.82, 1.43, 4.71], [5.21, 0.27, 6.17], [3.45, 2.57, 7.5], [0.16, 8.08, 9.15], [0.48, 9.04, 6.07], [5.61, 7.92, 5.45], [7.89, 9.27, 9.75], [2.86, 9.17, 7.79], [1.52, 4.73, 3.12], [2.85, 5.01, 8.71], [10.24, 3.49, 1.29], [3.29, 7.36, 9.99], [6.66, 9.67, 1.71], [1.44, 4.11, 6.59], [6.27, 2.12, 3.93], [8.46, 0.39, 6.17], [5.48, 8.71, 7.97], [6.96, 6.28, 8.19], [3.06, 9.03, 5.18], [7.02, 10.04, 4.13], [4.03, 6.99, 7.01], [2.2, 9.85, 3.04], [10.21, 10.04, 3.93], [6.05, 7.01, 0.47], [9.33, 5.84, 2.65], [8.35, 7.83, 4.81], [8.71, 1.55, 2.48], [3.06, 6.46, 4.61], [0.24, 10.19, 0.87], [4.34, 2.51, 9.75], [1.18, 2.6, 9.25], [5.5, 4.68, 0.87], [2.73, 4.0, 0.56]], "Ti": [[5.37, 2.91, 7.74], [3.37, 4.83, 3.77], [9.86, 3.31, 9.27], [4.68, 2.94, 1.16], [5.9, 6.36, 6.72], [5.29, 6.2, 2.03], [6.63, 1.01, 5.56], [3.01, 8.01, 3.62], [6.91, 5.51, 9.84], [7.68, 8.08, 1.15], [3.09, 5.44, 6.92], [1.55, 10.26, 4.98], [7.05, 1.06, 2.6], [0.2, 5.37, 6.85]]}}, "density": {"method": "The volume that VASP's r²SCAN+rVV10 gave after the learned potential's quench.", "known_error": "It was 4% from the measured density (root mean square) in 45 oxide glasses and dense films.", "g_per_cm3": 3.42}, "thermal_conductivity": {"method": "Calculated by the harmonic theory of Allen and Feldman, in r²SCAN+rVV10 without spin, by our plane-wave PAW DFT code. That relaxed the cell's atoms again at its volume, to 0.003 eV/Å, and found its force constants by perturbation theory, at 500 eV and Γ. They were interpolated to 4×4×4 wavevectors, with the long-ranged forces of the Born charges. A mode's diffusivity sums its couplings to the others by the heat flux, and we gave that sum's delta function a Gaussian's standard deviation of 1.5 meV, which is four spacings of the lower half of the modes. The modes have Bose–Einstein statistics, and the structure is frozen at every temperature. Anharmonicity, the long free paths of sound waves, any electrons' heat and a film's interfaces are left out.", "known_error": "It usually reads low, and it failed its check on films. For about 55 bulk oxide glasses at room temperature, it gave a median 0.8 of the measured value, and 0.65 to 1.1 for eight in ten. About a quarter of those were measured as diffusivities, which we multiplied by our own heat capacities. For 19 oxide and nitride films the median was 0.8 too, but that range was 0.5 to 1.6, and it predicted the changes between one laboratory's films no better than assuming none. In–Zn and In–Ga–Zn oxides read 0.45 to 0.75, and no oxide of Hf or Zr could be checked. Other temperatures are nearly unchecked, and the cold values can be much lower still, as Si₃N₄'s was at 100 K.", "at_300_k_w_per_m_k": 1.31, "along_x_y_and_z_at_300_k_w_per_m_k": [1.34, 1.35, 1.24], "by_temperature_w_per_m_k": {"100 K": 0.526, "150 K": 0.813, "200 K": 1.03, "250 K": 1.19, "300 K": 1.31, "400 K": 1.46, "500 K": 1.55, "600 K": 1.6}}, "dielectric_response": {"method": "Perturbation theory in r²SCAN+rVV10 by our DFT code, on a shifted 2×2×2 mesh, with the ions' part from the harmonic modes at Γ. One soft mode can dominate that part in a cell.", "known_error": "These weren't themselves checked against measurements. In 356 oxide cells both constants were a median 2% above those of a method in VASP, whose static constant erred by about 25% against measured oxides. That one was 1.6 to 1.8 times too high for five of nine films with much La or Zr, and only 0.4 to 0.6 of the four highest measured constants, those of Nb₂O₅, SrTa₂O₆, LaLuO₃ and a bismuth borate.", "electronic_dielectric_constant": 3.76, "static_dielectric_constant": 13.8, "mean_born_charges_e": {"Al": 3.02, "O": -2.09, "Ti": 4.37}}, "run_times": ["r²SCAN+rVV10 relaxation, perturbation theory with a field and Allen–Feldman sums in our DFT code (97 atoms): 367 s on 16 vCPUs (AMD EPYC)."]}